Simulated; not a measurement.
{"material": "amorphous Si₀.₉Al₀.₁O₁.₉₅ on SiGe₃", "family": "amorphous insulators on silicon, germanium and other cubic channels", "design": {"channel": "SiGe3", "host": "Si", "guest": "Al", "share": 0.1, "nitrogen": 0}, "what": "one periodic stack of amorphous Si₀.₉Al₀.₁O₁.₉₅ and SiGe₃(001), with two interfaces", "formula": "Al4Ge64O102Si64", "method": "A stack is periodic, with two abrupt interfaces on SiGe₃(001), and has no native oxide, interlayer, hydrogen or fixed charge. The insulator has just enough extra anions to take the electrons of the faces' cut bonds. The channel is an unstrained, ordered cell of eight atoms, and not a random alloy. The insulator was melted and quenched between the faces by the learned potential PET-MAD, with every mass set to 25 u, under restraints that keep the channel whole, its back bonds free of anions, the anions apart and the film unpolarised. Then r²SCAN relaxed it for up to about eight steps at one k-point, with the channel's inner planes held, and lined up the two sides by the potentials at their atoms. The insulator's edges are medians over 6 cells of the glass alone, which PET-MAD quenched and r²SCAN relaxed. They are from PBE0 with 1/ε∞ of exact exchange, in one snapshot of PET-MAD's zero-point and 300 K vibrations. The channel's edges are HSE06's at r²SCAN's lattice, with the valence edge raised as spin–orbit coupling raises r²SCAN's. The code is our DFT code, but for the channel's lattice and spin–orbit shift and the glass's ε∞, which are VASP's.", "check_against_measurements": {"summary": "This method failed its check, against internal photoemission from one group on 12 channels and photoemission from seven groups on silicon. Between channels, a change in the insulator's conduction edge over the channel's valence edge was 0.68 eV off (root mean square), where 0.5 was allowed and predicting no change gives 0.70. A change of insulator was 0.69 eV off for electrons, against 0.64, and 0.87 for holes, against 0.92. Without silica, both were about twice as far off as predicting no change. Against internal photoemission, the conduction edges of insulators other than silica lay 0.5 eV too low on silicon, on average, and 0.5 eV too high on germanium. Barriers for holes were 0.7 eV too high on average, and Al₂O₃'s and HfO₂'s on silicon 0.9 to 2.3 eV too high. Nine of the alloy channels weren't compared, SiGe among them. The channel's gap, which the barrier for electrons subtracts, is unchecked, as are the density, the permittivity and the bonds.", "properties": {}}, "caveats": ["The potential feels no long-range field, and it sets where the ions near the interface end up, and so the interface's dipole. Melting eight pairs again in r²SCAN moved their mean barriers by up to 0.7 eV, and the standard errors leave that out.", "A stack has a gap if r²SCAN gives it over 0.3 eV at its one k-point. The others are averaged in, and the mean is unsound if they are the majority.", "By our own rule, a cell is partly crystallised if its cations' strongest Bragg peak is over half a perfect crystal's. Glassy ones have 0.15 to 0.4 of it, and some lie between.", "The hybrid's gaps of these glasses can miss those of real films by about 2 eV either way. Silica's is 9.9 eV against a measured 8.9 (Afanas'ev and Stesmans, 2000)."], "this_stack": {"electron_barrier_ev": 4.72, "hole_barrier_ev": 3.782, "r2scan_gap_at_one_k_point_ev": 0.047}, "mean_of_all_stacks": {"electron_barrier_ev": 4.417, "hole_barrier_ev": 4.084, "percent_with_a_gap": 60.0}, "partly_crystallised": false, "strongest_bragg_peak_of_the_cations": 0.236, "mean_atom_of_the_channel_faces": {"bonds_to_insulator_anions": 1.938, "bonds_to_insulator_cations": 0.0, "bonds_along_the_face": 0.0, "share_with_under_four_bonds": 0.125}, "largest_force_left_ev_angstrom": 0.512, "quench_ps": 13.8, "structure_from_learned_potential": {"lattice_angstrom": [[11.229, 0.0, 0.0], [0.0, 11.229, 0.0], [0.0, 0.0, 32.14]], "sites_fractional": [["Ge", 0.0505, 0.0068, 0.441], ["Ge", 0.2065, 0.2719, 0.4386], ["Ge", 0.9433, 0.464, 0.4308], ["Ge", 0.3822, 0.7921, 0.4649], ["Ge", 0.5179, 0.0625, 0.4481], ["Ge", 0.7434, 0.2479, 0.4286], ["Ge", 0.5082, 0.5026, 0.4193], ["Ge", 0.7133, 0.7344, 0.4341], ["Ge", 0.3664, 0.1469, 0.399], ["Ge", 0.3437, 0.6426, 0.3953], ["Ge", 0.8803, 0.1042, 0.3964], ["Ge", 0.8643, 0.6312, 0.3916], ["Si", 0.1015, 0.3815, 0.387], ["Si", 0.1577, 0.8578, 0.3958], ["Si", 0.6332, 0.3717, 0.3811], ["Si", 0.6102, 0.8951, 0.3984], ["Si", 0.2528, 0.0021, 0.3529], ["Si", 0.2425, 0.5003, 0.3499], ["Si", 0.7458, 0.9948, 0.352], ["Si", 0.7535, 0.5045, 0.3459], ["Ge", 0.9918, 0.2389, 0.3489], ["Ge", 0.0079, 0.7573, 0.3523], ["Ge", 0.4956, 0.247, 0.348], ["Ge", 0.4945, 0.7547, 0.3527], ["Ge", 0.1264, 0.1236, 0.3057], ["Ge", 0.3736, 0.3764, 0.3057], ["Ge", 0.1264, 0.6236, 0.3057], ["Ge", 0.3736, 0.8764, 0.3057], ["Ge", 0.6264, 0.1236, 0.3057], ["Ge", 0.8736, 0.3764, 0.3057], ["Ge", 0.6264, 0.6236, 0.3057], ["Ge", 0.8736, 0.8764, 0.3057], ["Ge", 0.0014, 0.9986, 0.2611], ["Ge", 0.2486, 0.2514, 0.2611], ["Ge", 0.0014, 0.4986, 0.2611], ["Ge", 0.2486, 0.7514, 0.2611], ["Ge", 0.5014, 0.9986, 0.2611], ["Ge", 0.7486, 0.2514, 0.2611], ["Ge", 0.5014, 0.4986, 0.2611], ["Ge", 0.7486, 0.7514, 0.2611], ["Ge", 0.3736, 0.1236, 0.2174], ["Ge", 0.3736, 0.6236, 0.2174], ["Ge", 0.8736, 0.1236, 0.2174], ["Ge", 0.8736, 0.6236, 0.2174], ["Si", 0.1264, 0.3764, 0.2174], ["Si", 0.1264, 0.8764, 0.2174], ["Si", 0.6264, 0.3764, 0.2174], ["Si", 0.6264, 0.8764, 0.2174], ["Si", 0.2486, 0.9986, 0.1747], ["Si", 0.2486, 0.4986, 0.1747], ["Si", 0.7486, 0.9986, 0.1747], ["Si", 0.7486, 0.4986, 0.1747], ["Ge", 0.0014, 0.2514, 0.1747], ["Ge", 0.0014, 0.7514, 0.1747], ["Ge", 0.5014, 0.2514, 0.1747], ["Ge", 0.5014, 0.7514, 0.1747], ["Ge", 0.1264, 0.1236, 0.131], ["Ge", 0.3736, 0.3764, 0.131], ["Ge", 0.1264, 0.6236, 0.131], ["Ge", 0.3736, 0.8764, 0.131], ["Ge", 0.6264, 0.1236, 0.131], ["Ge", 0.8736, 0.3764, 0.131], ["Ge", 0.6264, 0.6236, 0.131], ["Ge", 0.8736, 0.8764, 0.131], ["Ge", 0.0006, 0.9994, 0.0857], ["Ge", 0.2484, 0.2523, 0.0849], ["Ge", 0.003, 0.4983, 0.0848], ["Ge", 0.2554, 0.7462, 0.0888], ["Ge", 0.5004, 0.0042, 0.09], ["Ge", 0.7575, 0.2445, 0.0828], ["Ge", 0.5071, 0.4995, 0.0859], ["Ge", 0.7479, 0.7494, 0.0844], ["Ge", 0.3904, 0.131, 0.0445], ["Ge", 0.3786, 0.6267, 0.0433], ["Ge", 0.8817, 0.113, 0.0341], ["Ge", 0.8741, 0.6186, 0.0391], ["Si", 0.1217, 0.3723, 0.0401], ["Si", 0.1371, 0.8753, 0.0486], ["Si", 0.6398, 0.3847, 0.0421], ["Si", 0.6164, 0.8851, 0.0472], ["Si", 0.2687, 0.9947, 0.0094], ["Si", 0.2807, 0.474, 0.0054], ["Si", 0.733, 0.9831, 0.9972], ["Si", 0.7329, 0.513, 0.9911], ["Ge", 0.9565, 0.2974, 0.9935], ["Ge", 0.0144, 0.7547, 0.0038], ["Ge", 0.5045, 0.2762, 0.9978], ["Ge", 0.4668, 0.7937, 0.0021], ["O", 0.5018, 0.3659, 0.545], ["Si", 0.7319, 0.224, 0.6166], ["Al", 0.1317, 0.4254, 0.6479], ["O", 0.68, 0.6597, 0.7979], ["Al", 0.4687, 0.7693, 0.5665], ["O", 0.9726, 0.0634, 0.6517], ["O", 0.368, 0.4894, 0.7581], ["O", 0.6843, 0.3462, 0.5945], ["O", 0.4673, 0.4642, 0.6928], ["O", 0.4438, 0.6713, 0.6563], ["O", 0.2114, 0.0983, 0.9799], ["O", 0.7012, 0.2525, 0.7997], ["O", 0.3401, 0.9681, 0.8358], ["O", 0.69, 0.0847, 0.8786], ["Si", 0.2703, 0.5737, 0.7767], ["O", 0.8621, 0.7007, 0.6458], ["Si", 0.4368, 0.8613, 0.8402], ["O", 0.6467, 0.4046, 0.7255], ["Si", 0.9241, 0.5769, 0.6612], ["O", 0.8434, 0.3551, 0.453], ["O", 0.815, 0.9196, 0.6163], ["O", 0.6729, 0.6449, 0.9856], ["Si", 0.484, 0.1452, 0.6132], ["O", 0.9435, 0.8155, 0.8979], ["O", 0.4978, 0.7557, 0.505], ["O", 0.3891, 0.0549, 0.7309], ["O", 0.672, 0.0742, 0.9637], ["O", 0.4636, 0.2767, 0.7417], ["Si", 0.6727, 0.7535, 0.9511], ["O", 0.4398, 0.0311, 0.4957], ["Si", 0.0625, 0.2836, 0.5681], ["O", 0.4985, 0.5038, 0.6119], ["O", 0.1897, 0.3593, 0.4852], ["O", 0.5432, 0.295, 0.9445], ["O", 0.0727, 0.1703, 0.5399], ["O", 0.4959, 0.8087, 0.7976], ["O", 0.6221, 0.3666, 0.8703], ["Si", 0.9102, 0.0271, 0.6093], ["Si", 0.8053, 0.5935, 0.8067], ["Si", 0.4751, 0.0074, 0.6955], ["O", 0.1016, 0.2952, 0.7759], ["Si", 0.0228, 0.6287, 0.7479], ["O", 0.2816, 0.7178, 0.7645], ["Si", 0.4111, 0.5276, 0.653], ["O", 0.8046, 0.0807, 0.7487], ["O", 0.3514, 0.8957, 0.9869], ["Si", 0.6291, 0.6936, 0.5186], ["O", 0.1286, 0.1025, 0.829], ["O", 0.1329, 0.1385, 0.4522], ["O", 0.1828, 0.664, 0.8986], ["O", 0.6362, 0.0278, 0.8007], ["O", 0.0742, 0.3548, 0.6927], ["Si", 0.1756, 0.8075, 0.7799], ["Si", 0.6826, 0.9974, 0.7535], ["Si", 0.5027, 0.4631, 0.5087], ["O", 0.8972, 0.5921, 0.7688], ["O", 0.5573, 0.6854, 0.7288], ["O", 0.7357, 0.7451, 0.489], ["O", 0.3807, 0.5377, 0.5063], ["O", 0.5328, 0.7882, 0.9519], ["O", 0.6406, 0.1611, 0.4604], ["Si", 0.1047, 0.2539, 0.7259], ["Si", 0.0873, 0.0257, 0.5359], ["O", 0.0126, 0.3887, 0.5402], ["O", 0.8671, 0.6636, 0.845], ["O", 0.0117, 0.5123, 0.6293], ["Si", 0.1039, 0.3205, 0.9031], ["Si", 0.662, 0.9772, 0.847], ["O", 0.8546, 0.9, 0.6956], ["O", 0.2236, 0.2357, 0.909], ["O", 0.0103, 0.6179, 0.6991], ["O", 0.3452, 0.6789, 0.5707], ["Si", 0.6554, 0.3786, 0.8196], ["O", 0.1996, 0.9477, 0.7732], ["O", 0.4275, 0.9132, 0.5686], ["O", 0.4398, 0.0657, 0.6515], ["O", 0.4051, 0.1327, 0.5709], ["O", 0.0902, 0.4541, 0.919], ["O", 0.3758, 0.3692, 0.0005], ["O", 0.9969, 0.8905, 0.9786], ["O", 0.5079, 0.4017, 0.4629], ["Si", 0.247, 0.0437, 0.8077], ["Si", 0.4997, 0.4193, 0.7413], ["O", 0.7685, 0.2541, 0.9231], ["O", 0.1682, 0.5535, 0.5351], ["O", 0.9174, 0.1894, 0.8087], ["O", 0.2442, 0.2267, 0.7169], ["Si", 0.1474, 0.5786, 0.9355], ["O", 0.8488, 0.159, 0.5946], ["O", 0.2657, 0.5374, 0.9606], ["O", 0.3159, 0.1621, 0.7928], ["Si", 0.7542, 0.1114, 0.922], ["O", 0.2717, 0.572, 0.8284], ["O", 0.7542, 0.2605, 0.6652], ["O", 0.4708, 0.2853, 0.6228], ["O", 0.6208, 0.7338, 0.5663], ["O", 0.2621, 0.7352, 0.4948], ["Si", 0.2478, 0.6914, 0.8551], ["O", 0.6005, 0.6239, 0.4351], ["O", 0.7133, 0.4601, 0.9445], ["O", 0.0412, 0.235, 0.943], ["O", 0.2301, 0.0035, 0.5359], ["O", 0.7563, 0.8573, 0.9722], ["Si", 0.7636, 0.3695, 0.7004], ["O", 0.1136, 0.013, 0.9134], ["Si", 0.289, 0.629, 0.5289], ["O", 0.0247, 0.9719, 0.494], ["O", 0.6576, 0.7939, 0.663], ["O", 0.1314, 0.5462, 0.7646], ["Si", 0.5418, 0.3796, 0.5936], ["O", 0.1629, 0.7831, 0.8301], ["Si", 0.0557, 0.2224, 0.8157], ["O", 0.5492, 0.4331, 0.793], ["Si", 0.6036, 0.7506, 0.7704], ["O", 0.0517, 0.7689, 0.7584], ["Si", 0.3747, 0.0193, 0.5419], ["O", 0.0171, 0.5259, 0.474], ["O", 0.4559, 0.8676, 0.6933], ["Si", 0.8287, 0.7729, 0.8738], ["O", 0.0075, 0.9812, 0.5747], ["O", 0.0275, 0.131, 0.7278], ["Al", 0.9836, 0.9359, 0.9265], ["Si", 0.7987, 0.8275, 0.656], ["O", 0.3738, 0.7552, 0.8658], ["O", 0.7753, 0.4604, 0.8212], ["Si", 0.6577, 0.3465, 0.9183], ["O", 0.5459, 0.9143, 0.8669], ["O", 0.8489, 0.3079, 0.7369], ["Si", 0.1546, 0.1303, 0.9353], ["O", 0.1268, 0.3037, 0.6098], ["O", 0.6276, 0.1238, 0.6098], ["O", 0.6084, 0.0386, 0.7131], ["O", 0.6171, 0.5497, 0.5158], ["Al", 0.9285, 0.0373, 0.7025], ["O", 0.7256, 0.7232, 0.9065], ["O", 0.6939, 0.8552, 0.7553], ["Si", 0.3548, 0.1885, 0.745], ["O", 0.0606, 0.641, 0.9685], ["O", 0.8225, 0.4853, 0.6791], ["O", 0.2734, 0.4928, 0.6468], ["O", 0.8769, 0.0469, 0.9287], ["Si", 0.5333, 0.7499, 0.6838], ["Si", 0.8187, 0.2151, 0.7736], ["O", 0.0535, 0.3083, 0.8575], ["O", 0.77, 0.8818, 0.8473], ["Si", 0.0999, 0.4572, 0.5071]]}, "structure_after_r2scan": {"lattice_angstrom": [[11.229, 0.0, 0.0], [0.0, 11.229, 0.0], [0.0, 0.0, 32.14]], "sites_fractional": [["Ge", 0.0558, 0.9956, 0.4421], ["Ge", 0.2079, 0.2662, 0.439], ["Ge", 0.9464, 0.4605, 0.4325], ["Ge", 0.3666, 0.7814, 0.4676], ["Ge", 0.5257, 0.0499, 0.4472], ["Ge", 0.7405, 0.2478, 0.4281], ["Ge", 0.5042, 0.5082, 0.4222], ["Ge", 0.7151, 0.7318, 0.4379], ["Ge", 0.3697, 0.1422, 0.4008], ["Ge", 0.3375, 0.6495, 0.3938], ["Ge", 0.8812, 0.103, 0.3962], ["Ge", 0.8665, 0.63, 0.3937], ["Si", 0.1042, 0.3794, 0.3876], ["Si", 0.1562, 0.8496, 0.393], ["Si", 0.6245, 0.3724, 0.3816], ["Si", 0.6151, 0.8894, 0.3985], ["Si", 0.2533, 0.0014, 0.3531], ["Si", 0.2422, 0.4997, 0.3498], ["Si", 0.7467, 0.9934, 0.3519], ["Si", 0.7523, 0.5035, 0.3476], ["Ge", 0.9934, 0.2384, 0.3494], ["Ge", 0.0049, 0.7524, 0.3515], ["Ge", 0.4929, 0.2438, 0.3481], ["Ge", 0.4961, 0.754, 0.3529], ["Ge", 0.1264, 0.1236, 0.3057], ["Ge", 0.3736, 0.3764, 0.3057], ["Ge", 0.1264, 0.6236, 0.3057], ["Ge", 0.3736, 0.8764, 0.3057], ["Ge", 0.6264, 0.1236, 0.3057], ["Ge", 0.8736, 0.3764, 0.3057], ["Ge", 0.6264, 0.6236, 0.3057], ["Ge", 0.8736, 0.8764, 0.3057], ["Ge", 0.0014, 0.9986, 0.2611], ["Ge", 0.2486, 0.2514, 0.2611], ["Ge", 0.0014, 0.4986, 0.2611], ["Ge", 0.2486, 0.7514, 0.2611], ["Ge", 0.5014, 0.9986, 0.2611], ["Ge", 0.7486, 0.2514, 0.2611], ["Ge", 0.5014, 0.4986, 0.2611], ["Ge", 0.7486, 0.7514, 0.2611], ["Ge", 0.3736, 0.1236, 0.2174], ["Ge", 0.3736, 0.6236, 0.2174], ["Ge", 0.8736, 0.1236, 0.2174], ["Ge", 0.8736, 0.6236, 0.2174], ["Si", 0.1264, 0.3764, 0.2174], ["Si", 0.1264, 0.8764, 0.2174], ["Si", 0.6264, 0.3764, 0.2174], ["Si", 0.6264, 0.8764, 0.2174], ["Si", 0.2486, 0.9986, 0.1747], ["Si", 0.2486, 0.4986, 0.1747], ["Si", 0.7486, 0.9986, 0.1747], ["Si", 0.7486, 0.4986, 0.1747], ["Ge", 0.0014, 0.2514, 0.1747], ["Ge", 0.0014, 0.7514, 0.1747], ["Ge", 0.5014, 0.2514, 0.1747], ["Ge", 0.5014, 0.7514, 0.1747], ["Ge", 0.1264, 0.1236, 0.131], ["Ge", 0.3736, 0.3764, 0.131], ["Ge", 0.1264, 0.6236, 0.131], ["Ge", 0.3736, 0.8764, 0.131], ["Ge", 0.6264, 0.1236, 0.131], ["Ge", 0.8736, 0.3764, 0.131], ["Ge", 0.6264, 0.6236, 0.131], ["Ge", 0.8736, 0.8764, 0.131], ["Ge", 0.0032, 0.9966, 0.0857], ["Ge", 0.2511, 0.2505, 0.0848], ["Ge", 0.0028, 0.4981, 0.0847], ["Ge", 0.2562, 0.7447, 0.0884], ["Ge", 0.501, 0.0027, 0.09], ["Ge", 0.7579, 0.2434, 0.0829], ["Ge", 0.5073, 0.4989, 0.0858], ["Ge", 0.7493, 0.7467, 0.0844], ["Ge", 0.3914, 0.1287, 0.0436], ["Ge", 0.3812, 0.627, 0.0422], ["Ge", 0.8836, 0.1122, 0.0341], ["Ge", 0.8773, 0.6195, 0.0379], ["Si", 0.1253, 0.3744, 0.0401], ["Si", 0.1399, 0.8749, 0.0475], ["Si", 0.6398, 0.3836, 0.0418], ["Si", 0.619, 0.8839, 0.0472], ["Si", 0.2716, 0.9918, 0.008], ["Si", 0.2832, 0.4737, 0.0041], ["Si", 0.7383, 0.9803, 0.998], ["Si", 0.7318, 0.5115, 0.9912], ["Ge", 0.9647, 0.2911, 0.994], ["Ge", 0.0191, 0.7549, 0.0018], ["Ge", 0.5043, 0.2768, 0.9973], ["Ge", 0.4719, 0.7945, 0.001], ["O", 0.5189, 0.3497, 0.5446], ["Si", 0.7694, 0.2457, 0.6139], ["Al", 0.1255, 0.4223, 0.6444], ["O", 0.6852, 0.657, 0.794], ["Al", 0.4584, 0.7398, 0.5888], ["O", 0.9715, 0.0667, 0.6494], ["O", 0.3714, 0.4851, 0.7571], ["O", 0.7019, 0.3627, 0.5953], ["O", 0.4711, 0.4875, 0.6918], ["O", 0.4592, 0.6793, 0.6454], ["O", 0.214, 0.0938, 0.9778], ["O", 0.7056, 0.2492, 0.8004], ["O", 0.3493, 0.9655, 0.8306], ["O", 0.6861, 0.0787, 0.8807], ["Si", 0.2717, 0.5689, 0.7748], ["O", 0.86, 0.7003, 0.6448], ["Si", 0.4423, 0.8563, 0.8364], ["O", 0.6464, 0.3978, 0.7194], ["Si", 0.9278, 0.5794, 0.6604], ["O", 0.8412, 0.3534, 0.4521], ["O", 0.8297, 0.9083, 0.6108], ["O", 0.6752, 0.6442, 0.9847], ["Si", 0.5404, 0.1254, 0.6072], ["O", 0.9528, 0.8137, 0.896], ["O", 0.5024, 0.7353, 0.4909], ["O", 0.3677, 0.0742, 0.7049], ["O", 0.6791, 0.0743, 0.9651], ["O", 0.462, 0.2793, 0.7324], ["Si", 0.68, 0.7538, 0.9509], ["O", 0.4568, 0.9934, 0.4936], ["Si", 0.0248, 0.2638, 0.573], ["O", 0.4935, 0.4868, 0.6102], ["O", 0.1882, 0.3446, 0.4863], ["O", 0.5452, 0.2927, 0.9438], ["O", 0.0804, 0.1609, 0.5428], ["O", 0.5016, 0.8073, 0.793], ["O", 0.6242, 0.367, 0.8695], ["Si", 0.9398, 0.9971, 0.6092], ["Si", 0.8096, 0.5914, 0.805], ["Si", 0.4809, 0.0033, 0.69], ["O", 0.0981, 0.2999, 0.7747], ["Si", 0.0255, 0.6264, 0.7461], ["O", 0.2835, 0.7129, 0.7624], ["Si", 0.4088, 0.5248, 0.65], ["O", 0.8018, 0.0842, 0.746], ["O", 0.3542, 0.8928, 0.9854], ["Si", 0.6147, 0.6872, 0.5188], ["O", 0.1454, 0.1063, 0.8237], ["O", 0.134, 0.1301, 0.4473], ["O", 0.1892, 0.6634, 0.8972], ["O", 0.643, 0.0257, 0.8023], ["O", 0.0599, 0.3672, 0.6913], ["Si", 0.1784, 0.8035, 0.778], ["Si", 0.6825, 0.9981, 0.755], ["Si", 0.5049, 0.4519, 0.5102], ["O", 0.9007, 0.5865, 0.7668], ["O", 0.5688, 0.6861, 0.724], ["O", 0.7313, 0.7386, 0.4927], ["O", 0.3798, 0.5194, 0.5118], ["O", 0.5409, 0.7915, 0.9511], ["O", 0.642, 0.155, 0.4595], ["Si", 0.0964, 0.2668, 0.724], ["Si", 0.1121, 0.0236, 0.5367], ["O", 0.9983, 0.3674, 0.539], ["O", 0.8699, 0.662, 0.8432], ["O", 0.0108, 0.5181, 0.6267], ["Si", 0.107, 0.319, 0.9019], ["Si", 0.6662, 0.972, 0.8483], ["O", 0.8549, 0.9074, 0.6914], ["O", 0.2276, 0.236, 0.9077], ["O", 0.0145, 0.6267, 0.6969], ["O", 0.336, 0.6551, 0.5765], ["Si", 0.658, 0.3768, 0.8189], ["O", 0.205, 0.9419, 0.7686], ["O", 0.4219, 0.8789, 0.5695], ["O", 0.5071, 0.03, 0.6418], ["O", 0.4695, 0.1017, 0.5644], ["O", 0.0945, 0.4536, 0.9166], ["O", 0.373, 0.3653, 0.997], ["O", 0.0071, 0.891, 0.9761], ["O", 0.5049, 0.3982, 0.4629], ["Si", 0.2574, 0.0396, 0.8014], ["Si", 0.5023, 0.4189, 0.7382], ["O", 0.7707, 0.2526, 0.9221], ["O", 0.1658, 0.5283, 0.5395], ["O", 0.9237, 0.1791, 0.8067], ["O", 0.2358, 0.2509, 0.7131], ["Si", 0.1494, 0.5786, 0.9338], ["O", 0.895, 0.207, 0.5895], ["O", 0.2663, 0.5398, 0.9599], ["O", 0.3322, 0.1443, 0.78], ["Si", 0.7572, 0.1097, 0.9224], ["O", 0.2683, 0.5677, 0.8263], ["O", 0.7839, 0.2653, 0.6636], ["O", 0.5045, 0.2595, 0.6207], ["O", 0.5992, 0.7197, 0.5666], ["O", 0.2578, 0.7142, 0.5002], ["Si", 0.251, 0.6883, 0.853], ["O", 0.6293, 0.602, 0.4288], ["O", 0.7154, 0.4579, 0.9444], ["O", 0.0451, 0.2338, 0.9419], ["O", 0.2553, 0.009, 0.5359], ["O", 0.7648, 0.8565, 0.9721], ["Si", 0.7733, 0.3719, 0.7002], ["O", 0.1164, 0.0157, 0.9096], ["Si", 0.2843, 0.6075, 0.534], ["O", 0.0499, 0.9619, 0.4958], ["O", 0.6579, 0.8056, 0.6582], ["O", 0.1344, 0.5418, 0.7607], ["Si", 0.5559, 0.3692, 0.5931], ["O", 0.1683, 0.7831, 0.8283], ["Si", 0.0606, 0.2205, 0.814], ["O", 0.5557, 0.4267, 0.7892], ["Si", 0.6113, 0.7501, 0.767], ["O", 0.0525, 0.7652, 0.7583], ["Si", 0.4001, 0.9932, 0.542], ["O", 0.0222, 0.5134, 0.4761], ["O", 0.4544, 0.8633, 0.6932], ["Si", 0.8361, 0.7708, 0.8731], ["O", 0.0391, 0.9626, 0.5762], ["O", 0.0254, 0.1395, 0.7241], ["Al", 0.9893, 0.9361, 0.9243], ["Si", 0.8015, 0.8275, 0.6539], ["O", 0.3796, 0.749, 0.8612], ["O", 0.7774, 0.459, 0.8196], ["Si", 0.6596, 0.3449, 0.9177], ["O", 0.55, 0.9034, 0.8649], ["O", 0.8517, 0.3124, 0.7387], ["Si", 0.159, 0.1293, 0.9335], ["O", 0.1136, 0.3027, 0.6085], ["O", 0.6863, 0.1298, 0.603], ["O", 0.5928, 0.04, 0.7193], ["O", 0.6159, 0.5425, 0.5149], ["Al", 0.923, 0.0466, 0.7015], ["O", 0.7348, 0.7223, 0.9066], ["O", 0.7016, 0.8566, 0.7531], ["Si", 0.3509, 0.1927, 0.7331], ["O", 0.0584, 0.6405, 0.9655], ["O", 0.8269, 0.4916, 0.6801], ["O", 0.2717, 0.4912, 0.6457], ["O", 0.8801, 0.0445, 0.9268], ["Si", 0.5396, 0.7536, 0.6808], ["Si", 0.822, 0.2146, 0.7738], ["O", 0.0548, 0.3017, 0.8565], ["O", 0.7766, 0.8804, 0.8471], ["Si", 0.095, 0.4359, 0.5107]]}, "definitions": "The barrier for holes is the channel's valence edge less the insulator's, and that for electrons is the insulator's conduction edge less the channel's. By our own rule, the glass's valence edge passes over one filled level for every 20 anions, which in oxides usually puts it 0.2 to 0.7 eV under the highest, and with nitrogen can put it further. Its conduction edge passes over up to as many empty levels that are spread over fewer than ten atoms.", "run_times": ["r²SCAN and HSE06 on the channel's crystal in our DFT code (8 atoms): 227 s on 16 vCPUs (AMD EPYC).", "melt, quench and vibrations of the glass with PET-MAD, 6 runs (118 atoms): 2,426 to 2,746 s each on 4 vCPUs (AMD EPYC).", "r²SCAN relaxation of the glass in our DFT code, 6 runs (118 atoms): 82 to 181 s each on 16 vCPUs (AMD EPYC, Intel Xeon).", "levels of the glass in our DFT code, once with HSE06 and twice with dielectric-dependent PBE0, 6 runs (118 atoms): 219 to 574 s each on 16 vCPUs (AMD EPYC, Intel Xeon).", "melt and quench of the insulator on the channel with PET-MAD, 10 runs (234 atoms): 566 to 1,296 s each on 16 vCPUs (AMD EPYC, Intel Xeon).", "r²SCAN relaxation of the stack in our DFT code, 10 runs (234 atoms): 288 to 669 s each on 16 vCPUs (AMD EPYC, Intel Xeon)."]}